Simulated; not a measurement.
{"formula": "CsGaH3", "space_group": "P-1", "property": "relaxed structure and formation energy", "method": {"name": "r²SCAN", "program": "dft", "known_error": "On compounds other than oxides and halides in our tests, it missed measured formation enthalpies by 0.06 eV per atom and volumes by 1.6% on average. Its competing phases and elements may have used any of our builds. Put on one zero, their energies agreed within 0.13 meV per atom in nine of ten, but about one magnetic run in fifty ended in another state."}, "notes": ["DFT took every step of the relaxation. No distortion of lower symmetry was looked for, except any that an order of spins or orbitals brings, so the crystal may be unstable against one.", "The hull is built from a list of measured and predicted phases of these elements, in the same method. Most of those were relaxed by a learned potential and then loosely by DFT, which in a few left the potential's cell as it was.", "The formation energy leaves out zero-point energy, which matters with so much hydrogen.", "A label such as H1 counts that element's sites, in the structure's order.", "The formation energy is relative to bcc Cs, α-Ga and H₂ molecules.", "The gap in r²SCAN is typically 20 to 30% too narrow, by our tests."], "values": {"formation_energy_eV_per_atom": -0.294, "energy_above_hull_meV_per_atom": 3, "cohesive_energy_eV_per_atom": 2.4, "band_gap_eV": 3.71, "gap_is_direct": false, "least_direct_gap_eV": 3.79, "density_g_per_cm3": 3.44, "volume_Å3_per_atom": 19.84, "magnetic_order": "none", "dimensions_of_bonding": 3, "is_polar": false, "nearest_neighbours_Å": {"Ga–H": 1.6, "Cs–H": 3.04}, "neighbours": {"Cs": "11 H at 3.04 to 3.56 Å", "Ga": "3 H (1 at 1.60, 1 at 1.61 and 1 at 1.62 Å) and 1 Ga at 2.44 Å [GaH₃, with angles of 102, 103 and 107°]", "H1": "1 Ga at 1.60 Å and 3 Cs (1 at 3.04 and 2 at 3.34 Å)", "H2": "1 Ga at 1.61 Å and 4 Cs at 3.05 to 3.56 Å", "H3": "1 Ga at 1.62 Å and 4 Cs at 3.15 to 3.41 Å"}, "shortest_distances_of_other_pairs_Å": {"Cs–Ga": 3.61}, "lowest_mixture_of_other_formulas": [{"formula": "CsGaH4", "space_group": "Pnma", "share_of_atoms": 0.6, "formation_energy_eV_per_atom": -0.278, "structure_is_from": "the Materials Project"}, {"formula": "CsGaH2", "space_group": "Pnma", "share_of_atoms": 0.4, "formation_energy_eV_per_atom": -0.325, "structure_is_by_analogy": true}], "energy_above_that_mixture_meV_per_atom": 3}, "structure": {"cell": {"a": 5.191, "b": 6.033, "c": 7.005, "alpha": 113.98, "beta": 82.21, "gamma": 90.59}, "sites": [["Cs", "2i", 0.2124, 0.1557, 0.298], ["Ga", "2i", 0.4106, 0.407, 0.8343], ["H", "2i", 0.2343, 0.5856, 0.7814], ["H", "2i", 0.2482, 0.1703, 0.8071], ["H", "2i", 0.3649, 0.6942, 0.3705]], "relaxed_in": "r²SCAN", "before_relaxation": {"source": "a calculated one from the Alexandria database", "space_group": "P-1", "cell": {"a": 5.667, "b": 5.693, "c": 7.211, "alpha": 112.99, "beta": 91.47, "gamma": 90.32}, "sites": [["Cs", "2i", 0.2393, 0.1336, 0.2682], ["Ga", "2i", 0.3817, 0.4166, 0.8402], ["H", "2i", 0.2114, 0.621, 0.8015], ["H", "2i", 0.2239, 0.1639, 0.8051], ["H", "2i", 0.4479, 0.6764, 0.3536]]}}, "notes_on_the_results": {"notes": ["Another structure of this formula, one from Alexandria in space group P-1 too, lies 2 meV per atom above the crystal, which counts as a tie, and its volume is about 8% larger.", "No moments survive from a start with parallel spins.", "The band gap is indirect, from the zone-boundary point k = (0, 0, 0.5) to a point near k = (0.16, 0.02, 0.31). At their nearest, the two edges' k-points lie 0.28 Å⁻¹ apart. The least direct gap lies at a point near k = (0.15, 0.02, 0.35). Here k is in the reciprocal axes of the conventional cell."]}, "run_times": {"relaxation_and_ground_state": ["The learned potential PET-MAD, first guess at the structure, which DFT may not use (10 atoms): 11 s on 4 vCPUs (Intel Xeon).", "r²SCAN single point, 2 runs (10 atoms, 48 k-points, spin-polarised): 10 to 11 s each on 4 vCPUs (AMD EPYC).", "r²SCAN single point, 2 runs (10 atoms, 200 k-points): 6 to 9 s each on 16 vCPUs (AMD EPYC).", "r²SCAN relaxation, 4 runs (10 atoms): from 4 s (48 k-points, 2 steps) to 16 s (48 k-points, 9 steps) on 16 vCPUs (AMD EPYC), summing to 39 s.", "r²SCAN relaxation (10 atoms, 36 k-points, 2 steps): 7 s on 4 vCPUs (AMD EPYC).", "r²SCAN single point with band energies (10 atoms, 48 k-points, bands at 191 k-points): 8 s on 16 vCPUs (AMD EPYC).", "r²SCAN single point with band energies, 2 runs (10 atoms, 48 k-points): 8 s (bands at 38 k-points) and 8 s (bands at 15 k-points) on 4 vCPUs (AMD EPYC).", "Together these used 20 vCPU-minutes."]}}